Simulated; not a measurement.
{"title": "an adsorbed NiBr taking Br from the terrace, and leaving as NiBr₂, on Ni(111) with 4 Br on the cell's terrace", "sort": "a metal adatom's uptake of a ligand, and its desorption", "process": "chemical etching, by neutral molecules or atoms in a vacuum, with no ions, light or solvent", "equation": "*NiBr + *Br → NiBr₂(g)", "notation": "A star marks an atom or group that is bound to the metal, and (g) one molecule in the gas. The adatom is written with every ligand that touches it, whether or not that also touches the terrace.", "surface": "Ni(111), with one Ni adatom as *NiBr, and 4 further Br on the terrace in each cell (4.8 per nm²). A learned potential relaxed 240 arrangements, and DFT 3 of the lowest that have just those ligands on the adatom, a further Br near it and a whole terrace. The lowest that kept those ligands and the terrace in DFT is used, and another form may be lower.", "series": [{"series": "A metal's adatom takes a ligand from the terrace and desorbs (the element that it takes: Br; the atoms of that element that it already has: 1; its other ligands, which are O atoms: 0; the atoms of that element on the cell's terrace: 4)", "what_changes": "the metal and its face", "here": "Ni on Ni(111)"}, {"series": "A metal's adatom takes a ligand from the terrace and desorbs (the metal and its face: Ni on Ni(111); the atoms of that element that it already has: 1; its other ligands, which are O atoms: 0; the atoms of that element on the cell's terrace: 4)", "what_changes": "the element that it takes", "here": "Br"}, {"series": "A metal's adatom takes a ligand from the terrace and desorbs (the metal and its face: Ni on Ni(111); the element that it takes: Br; the atoms of that element that it already has: 1; its other ligands, which are O atoms: 0)", "what_changes": "the atoms of that element on the cell's terrace", "here": 4}], "method": {"slab": "The slab was cut from the bulk crystal, with 4 atomic layers. The lowest 2 are held at the bulk's places. For this record DFT relaxed all but the 32 held atoms of the slab's 70 (Ni₆₅Br₅), in a periodic cell of 9.80 by 9.80 Å at 120° (0.83 nm²) that is 22.5 Å high.", "dft": "Plane-wave PAW DFT, with a cutoff of 510 eV (around which the plane waves fade out), a 3×3 mesh of k-points shifted from Γ by 0.5 and 0.5 of a step, Gaussian smearing of 0.2 eV and a dipole correction. Each gas is one molecule in a box, at the same cutoff. Structures were converged on r²SCAN+rVV10's own forces, to 0.03 eV/Å unless a doubt says otherwise, by our optimiser, in which a learned potential only chooses the next point. Each energy is then a single point with a search for lower electronic states, magnetic ones included. That search keeps the metal's magnetic order.", "search": "Paths were searched with the potential PET-MAD (PET-MAD-S 1.6, learned from r²SCAN without spin), with D3(BJ) added. From 6 choices of reacting atoms it relaxed 386 poses with the bonds half made, tried to climb from 23 of them to saddles, and drove the bonds from 40 other starts, and found 47 paths, repeats included. The choices were of these sorts: with Br pulled along the terrace; with Br pulled off the terrace. 2 of the lowest paths were then tried in DFT. The record gives the lowest, preferring those without side reactions. Each saddle has a negative curvature in DFT, and was followed down on both sides. A lower path, or another reaction altogether, may exist. Beside those counts, a second search from 53 new starts, with another learned potential, offered DFT no further path. Lastly, a learned potential tried 29 hops, turns and uptakes, in search of a lower route, with any minima that the terrace's symmetry or an exchange of like atoms relates taken as one. That gave none.", "zero_point_terms": "They are harmonic, from the vibrations of 9 atoms at and around the reacting bonds, with all the others held.", "warnings": "The optimiser's points go through the program's interface for dynamics, which can warn of a trajectory's energy whenever the search jumps to an unrelated structure. A real change of electronic state at a given structure shows against its single point, and is then listed as a doubt."}, "known_errors": ["This sort of step hasn't been checked against measurements. In a related check of 14 measured bonds of H, O, Cl and I atoms to metals, r²SCAN+rVV10 overbound by a mean 12% (28% in the four with a halogen), where RPBE erred by 5%.", "In 25 such steps whose site and path were searched again, from other seeds and harder, the barrier moved by a mean 0.09 eV (16%). It fell by 0.1 to 0.2 eV in four, and rose by 0.1 to 0.5 eV in six. ", "Energies are electronic ones, extrapolated to no smearing, with no zero-point, thermal or entropy terms and no spin–orbit coupling. They hold for this slab and coverage, and the slab's size wasn't varied for this case.", "The adatom stands for one that a step edge, an ion or earlier etching has supplied, and the cost of making it isn't included. Real metals often etch through a thicker reacted layer, or as dimers and trimers, which weren't calculated."], "doubts": ["The leaving molecule has an open shell, for which semilocal DFT without spin–orbit coupling is less sure. That bears only on the energies to the gas.", "Some of these results are doubtful; see the notes after them."], "reacting_bonds": {"mechanism_searched": "The adatom binds one more Br, which may also stay bound to the terrace. The path ends at the adsorbed NiBr₂, if that has a minimum, and the desorption is then given only as an energy.", "bonds_to_form": ["Ni65–Br68"], "bonds_free_to_break_or_stay": ["Ni63–Br68", "Ni64–Br68"]}, "outcome": "One saddle was found on the path. The step's largest rise is from the path's end to the products apart. At the path's end the new ligand is on 2 terrace atoms.", "values": [{"quantity": "barrier", "definition": "The energy of the saddle less that of the surface before the step.", "eV": {"r²SCAN+rVV10": 0.1, "rev-vdW-DF2": 0.03, "RPBE": 0.0}, "agreement": "The slab's 2 methods with dispersion span 0.07 eV.", "zero_point_term_to_add_eV": {"r²SCAN+rVV10": -0.01}}, {"quantity": "reverse barrier", "definition": "The energy of the saddle less that of the path's end.", "eV": {"r²SCAN+rVV10": 0.52, "rev-vdW-DF2": 0.58, "RPBE": 0.6}, "agreement": "The slab's 2 methods with dispersion span 0.06 eV, or 12% of r²SCAN+rVV10's value.", "zero_point_term_to_add_eV": {"r²SCAN+rVV10": -0.01}}, {"quantity": "largest rise", "definition": "Each method's own largest rise from one state to a later one, between the reactants and the products, among the states that it calculated. In r²SCAN+rVV10 it's from the path's end to the products apart.", "eV": {"r²SCAN+rVV10": 3.19, "rev-vdW-DF2": 3.11, "RPBE": 1.45}, "agreement": "The slab's 2 methods with dispersion span 0.08 eV, or 3% of r²SCAN+rVV10's value.", "zero_point_term_to_add_eV": {"r²SCAN+rVV10": -0.02}}, {"quantity": "reaction energy", "definition": "The energy of the products apart less that of the surface before the step. It's negative where the step releases energy. The surface after is the lowest of 3 relaxed forms.", "eV": {"r²SCAN+rVV10": 2.77, "rev-vdW-DF2": 2.57, "RPBE": 0.85}, "agreement": "The slab's 2 methods with dispersion agree on the sign, and span 0.20 eV, or 7% of r²SCAN+rVV10's value. RPBE, without dispersion, has the same sign as r²SCAN+rVV10.", "zero_point_term_to_add_eV": {"r²SCAN+rVV10": -0.02}}, {"quantity": "reaction energy before anything leaves", "definition": "The energy of the path's end less that of the surface before the step. The path's end may not be the adsorbed product's lowest form.", "eV": {"r²SCAN+rVV10": -0.43, "rev-vdW-DF2": -0.55, "RPBE": -0.6}, "zero_point_term_to_add_eV": {"r²SCAN+rVV10": 0.0}}, {"quantity": "desorption energy of what leaves", "definition": "The energy of the products apart less that of the path's end. It includes the surface's relaxation afterwards, and no barrier to it was searched for. The path's end may not be the adsorbed product's lowest form.", "eV": {"r²SCAN+rVV10": 3.19, "rev-vdW-DF2": 3.11, "RPBE": 1.45}, "agreement": "The slab's 2 methods with dispersion agree on the sign, and span 0.08 eV, or 3% of r²SCAN+rVV10's value. RPBE, without dispersion, has the same sign as r²SCAN+rVV10.", "zero_point_term_to_add_eV": {"r²SCAN+rVV10": -0.02}}], "rate_constants": {"about": "log₁₀ of rates in s⁻¹ over one saddle at one site, by harmonic transition-state theory. Each takes its method's energies, and r²SCAN+rVV10's quantum vibrations of the atoms that the zero-point terms cover, with those under 50 cm⁻¹ raised to that. The spread is that of the methods with dispersion. It isn't the whole error, since tunnelling, other paths, anharmonic motion and the other atoms' entropy are left out. None is given where a barrier is too low for the theory, or from a molecule that the method binds by under 3kT. They haven't been checked against measurements, and aren't rates of growth or etching.", "tables": [{"of": "From the surface before the step over the saddle. The products lie above this saddle, so the whole step can be far slower.", "rates": [{"celsius": 25, "log10_per_second": {"r²SCAN+rVV10": 11.2, "rev-vdW-DF2": null, "RPBE": null}}, {"celsius": 250, "log10_per_second": {"r²SCAN+rVV10": 11.9, "rev-vdW-DF2": null, "RPBE": null}}, {"celsius": 600, "log10_per_second": {"r²SCAN+rVV10": 12.3, "rev-vdW-DF2": null, "RPBE": null}}]}, {"of": "Backwards from the path's end over the saddle.", "rates": [{"celsius": 25, "log10_per_second": {"r²SCAN+rVV10": 3.9, "rev-vdW-DF2": 3.0, "RPBE": 2.7}, "spread_in_decades": 0.9}, {"celsius": 250, "log10_per_second": {"r²SCAN+rVV10": 7.7, "rev-vdW-DF2": 7.2, "RPBE": 7.0}, "spread_in_decades": 0.5}, {"celsius": 600, "log10_per_second": {"r²SCAN+rVV10": 9.8, "rev-vdW-DF2": 9.4, "RPBE": 9.3}, "spread_in_decades": 0.4}]}]}, "notes": ["In the surface after the step the other adsorbed Br atoms are in the lowest arrangement that was relaxed for this record, so the energies to the gas include their rearranging.", "A separate search found no form of the adsorbed product that lies more than 0.05 eV below the path's end in r²SCAN+rVV10."], "states": {"about": "All of these are r²SCAN+rVV10's, unless a key names another method. An atom's number is its place in the cell, and a bonded neighbour is any atom within about 1.3 times the sum of the covalent radii, which at a saddle can be a mere contact. Energies count from the surface before the step, with any arriving gas far away. An imaginary wavenumber is from DFT's curvature along a direction that the optimiser's model gave, so its size is a lower limit. Atoms' moments are Hirshfeld's. Where a molecule has no bound empty level, its LUMO is a state of its box. A d band's centre is taken from 10 eV below the Fermi level to 5 eV above. The dipole is the whole cell's, and is positive where its positive end is on top.", "in_order": [{"state": "the surface before the step", "is": "a minimum", "energy_eV": 0.0, "lengths_Å": {"Ni65–Br68": 3.91, "Ni63–Br68": 2.42, "Ni64–Br68": 2.45}, "bonded_neighbours_Å": {"Ni63": "9 Ni at 2.42 to 2.47, Br68 2.42", "Ni64": "9 Ni at 2.40 to 2.51, Br68 2.45", "Ni65": "Ni56 2.23, Ni55 2.31, Ni51 2.51, Br66 2.33", "Br68": "Ni63 2.42, Ni52 2.44, Ni64 2.45"}, "bader_charges_e": {"Ni63": 0.12, "Ni64": 0.12, "Ni65": 0.38, "Br68": -0.41}, "moments_muB": {"cell": 50.95, "Ni63": 0.77, "Ni64": 0.79, "Ni65": 1.02, "Br68": 0.08}, "work_function_eV": 4.9, "d_band_centres_from_the_fermi_level_eV": {"Ni63": -2.02, "Ni64": -1.98, "Ni65": -1.73}, "cell's_moment_by_method_muB": {"r²SCAN+rVV10": 50.9, "rev-vdW-DF2": 42.4, "RPBE": 43.3}, "dipole_e_Å": 0.03}, {"state": "the path's start", "is": "a minimum", "energy_eV": 0.0, "lengths_Å": {"Ni65–Br68": 3.92, "Ni63–Br68": 2.42, "Ni64–Br68": 2.46}}, {"state": "the saddle", "is": "a saddle", "energy_eV": 0.1, "lengths_Å": {"Ni65–Br68": 3.02, "Ni63–Br68": 2.46, "Ni64–Br68": 2.56}, "angles_deg": {"Ni63–Br68–Ni65": 88, "Ni64–Br68–Ni65": 118}, "imaginary_wavenumber_per_cm": 77, "bonded_neighbours_Å": {"Ni63": "9 Ni at 2.43 to 2.47, Br68 2.46", "Ni64": "9 Ni at 2.40 to 2.52, Br68 2.56", "Ni65": "Ni56 2.23, Ni51 2.37, Ni52 2.69, Ni55 2.73, Br66 2.33", "Br68": "Ni52 2.44, Ni63 2.46, Ni64 2.56"}, "bader_charges_e": {"Ni63": 0.12, "Ni64": 0.1, "Ni65": 0.41, "Br68": -0.43}, "moments_muB": {"cell": 50.98, "Ni63": 0.79, "Ni64": 0.8, "Ni65": 1.04, "Br68": 0.07}, "work_function_eV": 4.87, "dipole_e_Å": 0.05, "other_bonds_since_the_reactants": "Ni52–Ni65 formed"}, {"state": "the path's end", "is": "a minimum", "energy_eV": -0.43, "lengths_Å": {"Ni65–Br68": 2.31, "Ni63–Br68": 2.51, "Ni64–Br68": 2.56}, "bonded_neighbours_Å": {"Ni63": "10 Ni at 2.42 to 2.71, Br68 2.51", "Ni64": "9 Ni at 2.42 to 2.49, Br68 2.56", "Ni65": "Ni52 2.28, Ni51 2.35, Ni63 2.71, Br66 2.28, Br68 2.31", "Br68": "Ni65 2.31, Ni63 2.51, Ni64 2.56"}, "bader_charges_e": {"Ni63": 0.1, "Ni64": 0.11, "Ni65": 0.41, "Br68": -0.42}, "moments_muB": {"cell": 50.86, "Ni63": 0.75, "Ni64": 0.81, "Ni65": 0.78, "Br68": 0.06}, "work_function_eV": 4.91, "dipole_e_Å": 0.03, "other_bonds_since_the_reactants": "Ni52–Ni65, Ni56–Br66 and Ni63–Ni65 formed, and Ni52–Br68, Ni55–Ni65, Ni56–Ni65 and Ni60–Br66 parted"}, {"state": "the surface after the step", "is": "a minimum", "bonded_neighbours_Å": {"Ni63": "9 Ni at 2.40 to 2.52, Br67 2.44", "Ni64": "9 Ni at 2.40 to 2.49, Br67 2.43"}, "bader_charges_e": {"Ni63": 0.09, "Ni64": 0.1}, "moments_muB": {"cell": 49.91, "Ni63": 0.75, "Ni64": 0.76}, "work_function_eV": 4.88, "cell's_moment_by_method_muB": {"r²SCAN+rVV10": 49.9, "rev-vdW-DF2": 41.1, "RPBE": 42.0}, "dipole_e_Å": 0.04}, {"state": "the leaving gas", "is": "a molecule of NiBr₂", "lengths_Å": {"Ni65–Br68": 2.18}, "bonded_neighbours_Å": {"Ni65": "Br68 2.18, Br66 2.18", "Br68": "Ni65 2.18"}, "bader_charges_e": {"Ni65": 0.85, "Br68": -0.43}, "moments_muB": {"molecule": 2.0, "Ni65": 1.53, "Br66": 0.24, "Br68": 0.24}, "homo_lumo_gap_eV": {"r²SCAN+rVV10": 1.97}}]}, "structures": {"about": "Positions in Å of the reacting groups and the atoms that hold them, with the vacuum along +z. The minima and saddles are r²SCAN+rVV10's. The slab is periodic in its plane, so two bonded atoms may be printed a cell apart.", "the path's start": "Ni51 2.49 1.43 11.99; Ni52 1.26 3.55 12.04; Ni55 4.89 1.40 12.01; Ni56 3.65 3.58 11.88; Ni60 6.10 3.56 12.13; Ni63 0.02 1.42 11.98; Ni64 -1.25 3.52 12.00; Ni65 3.90 2.46 13.80; Br66 5.66 3.77 14.58; Br68 0.00 2.78 13.98", "the saddle": "Ni51 2.47 1.40 11.93; Ni52 1.28 3.53 12.05; Ni55 4.85 1.43 12.11; Ni56 3.68 3.59 11.84; Ni60 6.09 3.57 12.12; Ni63 0.01 1.42 11.99; Ni64 -1.24 3.52 12.02; Ni65 3.13 2.69 13.81; Br66 5.13 3.63 14.55; Br68 0.12 2.75 14.05", "the path's end": "Ni51 2.46 1.41 11.95; Ni52 1.24 3.57 11.88; Ni55 4.88 1.42 12.00; Ni56 3.68 3.53 12.09; Ni60 6.13 3.54 11.96; Ni63 0.03 1.45 12.04; Ni64 -1.22 3.52 12.03; Ni65 1.71 2.55 13.86; Br66 3.66 3.54 14.52; Br68 -0.57 2.46 14.26"}, "notes_on_the_results": {"doubts": ["Another form of this site took a further ligand with no barrier as DFT relaxed it, and ended 0.42 eV below the one that is used."]}, "run_times": ["search for an adatom's site with the learned potential PET-MAD and D3(BJ), 2 runs (70 atoms): 451 to 667 s each on 16 vCPUs (AMD EPYC, Intel Xeon).", "r²SCAN+rVV10 relaxation, with the learned potential PET-MAD choosing the steps, 10 runs (67 to 70 atoms): 492 to 2,534 s each on 16 vCPUs (AMD EPYC, AMD EPYC 9755, Intel Xeon).", "r²SCAN+rVV10 single point, with a search for lower electronic states, 13 runs (67 to 70 atoms): 311 to 1,286 s each on 16 vCPUs (AMD EPYC, AMD EPYC 9755, Intel Xeon, Intel Xeon 6975P-C, Intel Xeon Platinum 8259CL, Intel Xeon Platinum 8488C).", "r²SCAN+rVV10 relaxations of a molecule in the DFT code, from several shapes and spins (3 atoms): 2,281 s on 8 vCPUs (AMD EPYC 9755).", "starts for a second search with the learned potential PET-MAD and D3(BJ), 2 runs (70 atoms): 134 s each on 8 vCPUs (Intel Xeon).", "searches for saddles and their ends with a learned potential, and not DFT, 6 runs (70 atoms): 2 to 59 s each on one shared H100.", "single points on a second search's paths with the learned potential PET-MAD and D3(BJ), 2 runs (70 atoms): 46 to 48 s each on 4 vCPUs (Intel Xeon).", "search for the step's paths with the learned potential PET-MAD and D3(BJ), 2 runs (70 atoms): 918 to 1,930 s each on 16 vCPUs (AMD EPYC).", "r²SCAN+rVV10 search for saddles and their ends in the DFT code, with the learned potential PET-MAD choosing the steps (70 atoms): 9,857 s on 16 vCPUs (Intel Xeon).", "relaxations with the learned potential PET-MAD and D3(BJ) (67 atoms): 238 s on 8 vCPUs (Intel Xeon).", "r²SCAN+rVV10 relaxation of a molecule in the DFT code, with the learned potential PET-MAD choosing the steps, 2 runs (3 atoms): 138 to 191 s each on 8 vCPUs (Intel Xeon, Intel Xeon 6975P-C).", "r²SCAN+rVV10 single point of a molecule in the DFT code, with a search for lower electronic states, 2 runs (3 atoms): 43 to 226 s each on 8 vCPUs (AMD EPYC 9755, Intel Xeon).", "rev-vdW-DF2 single point of a molecule in the DFT code, with a search for lower electronic states (3 atoms): 38 s on 8 vCPUs (AMD EPYC).", "RPBE single point of a molecule in the DFT code, with a search for lower electronic states (3 atoms): 20 s on 8 vCPUs (AMD EPYC).", "rev-vdW-DF2 single point, with a search for lower electronic states, 2 runs (70 atoms): 307 to 492 s each on 16 vCPUs (Intel Xeon, Intel Xeon Platinum 8488C).", "RPBE single point, with a search for lower electronic states, 2 runs (70 atoms): 205 to 341 s each on 16 vCPUs (Intel Xeon 6975P-C, Intel Xeon Platinum 8488C).", "rev-vdW-DF2 single points on 3 structures in the DFT code, with a search for lower electronic states (70 atoms): 694 s on 16 vCPUs (Intel Xeon 6975P-C).", "RPBE single points on 3 structures in the DFT code, with a search for lower electronic states (70 atoms): 642 s on 16 vCPUs (Intel Xeon 6975P-C).", "r²SCAN+rVV10 force constants by finite differences in the DFT code, 4 runs (67 to 70 atoms): 2,154 to 3,759 s each on 16 vCPUs (AMD EPYC, AMD EPYC 9755, Intel Xeon 6975P-C).", "r²SCAN+rVV10 force constants by finite differences in the DFT code (3 atoms): 100 s on 8 vCPUs (AMD EPYC).", "relaxations with a learned potential, and not DFT (70 atoms): 1 s on one shared H100."]}